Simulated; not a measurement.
{"formula": "TiNiAl", "space_group": "Amm2", "property": "magnetic ground state among collinear orders", "method": {"name": "r²SCAN", "program": "dft", "known_error": "On metals with no moment on V to Ni or in an f shell in our tests, it told rightly whether a magnet has a net moment or is an antiferromagnet in 4 of 7, gave moments to 7 of 18 that have no magnetic order, and made weak magnets' moments several times too large. Its competing phases and elements may have used any of our builds. Put on one zero, their energies agreed within 0.13 meV per atom in nine of ten, but about one magnetic run in fifty ended in another state."}, "notes": ["The moments are spins alone, and a site's is that within a sphere whose radius is about 0.4 of its atom's shortest bond.", "A label such as Ti1 counts that element's sites, in the structure's order.", "The polarisation is averaged over about 0.1 eV.", "r²SCAN can give a metal moments that are too large, or that the real one lacks, and can choose the wrong order."], "caution": "Some of these results are doubtful; see the notes after them.", "structure": {"cell": {"a": 7.911, "b": 4.99, "c": 8.411}, "sites": [["Ti", "4c", 0.1723, 0, 0], ["Ti", "4c", 0.2931, 0, 0.3297], ["Ni", "2a", 0, 0, 0.4948], ["Ni", "2b", 0.5, 0, 0.8248], ["Ni", "4d", 0, 0.2395, 0.2511], ["Al", "4c", 0.2375, 0, 0.6728], ["Al", "4e", 0.5, 0.2438, 0.0689]], "relaxed_in": "r²SCAN", "starting_structure": "a calculated one from the Materials Project"}, "values": {"magnetic_order": "ferromagnetic", "kind_of_order_is_decided_in_this_method": false, "net_moment_μB_per_formula_unit": 0.89, "magnetisation_T": 0.25, "site_moments_μB": {"Ti1": 0.75, "Ti2": 0.56, "Ni2": 0.07, "Ni3": 0.03}, "spin_polarisation_at_fermi_level_percent": 11, "list_of_orders": [{"order": "parallel spins", "energy_meV_per_magnetic_atom": 0}, {"order": "spins opposed in none of the Ti1–Ti1 pairs at 2.73 Å, none of the Ti1–Ti2 pairs at 3.03 Å, all of the Ti2–Ti2 pairs at 3.27 Å, none of the Ti1–Ti1 pairs at 4.89 Å and none of the Ti1–Ti2 pairs at 5.72 Å", "energy_meV_per_magnetic_atom": 0.5}, {"order": "spins opposed in none of the Ti1–Ti1 pairs at 2.73 Å, half of the Ti1–Ti2 pairs at 3.03 Å, none of the Ti2–Ti2 pairs at 3.27 Å, half of the Ti1–Ti1 pairs at 4.89 Å and all of the Ti1–Ti2 pairs at 5.72 Å (0.3 to 0.7 μB on Ti)", "energy_meV_per_magnetic_atom": 11.0}, {"order": "spins opposed in all of the Ti1–Ti1 pairs at 2.73 Å, none of the Ti1–Ti2 pairs at 3.03 Å, none of the Ti2–Ti2 pairs at 3.27 Å, all of the Ti1–Ti1 pairs at 4.89 Å and all of the Ti1–Ti2 pairs at 5.72 Å (0.4 μB on Ti and 0.2 μB on Ni)", "energy_meV_per_magnetic_atom": 50}]}, "ground_state": {"method": "r²SCAN", "program": "dft", "energy_above_hull_meV_per_atom": 52}, "notes_on_the_results": {"notes": ["By their coarse meshes of k-points, the list's energies can be several meV off.", "The crystal lies 52 meV per atom above another structure of this formula, one built by analogy with a form of TiNiGa, in space group P-62m.", "The magnetic order is undecided, since the lowest states are too close to rank with confidence. One of them has opposed spins and no net moment, and the values are for another.", "No state is clearly lower than this one, of those found from 28 collinear starts. The list's distances and energies, per Ti, are from rougher runs with fewer k-points, on the structure relaxed from parallel spins. With the two compared states relaxed and with the full k-points, the best other state lies 0.3 meV per Ti lower. That is so slight that parallel spins are shown by convention. The list leaves out further states, from +11.3 up."]}}